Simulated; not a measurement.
{"formula": "GeSi2S6", "space_group": "C2/c", "property": "phonon spectrum", "method": {"name": "harmonic phonons by finite displacements in r²SCAN", "program": "The DFT code for the forces and phonopy 4.13 for the interpolation, with our own scripts for the force constants and sums", "known_error": "In our tests of r²SCAN on insulators without moments, the highest optical frequency at Γ, without any longitudinal shift, was typically 1.3% from the measured one (91 crystals) and the entropy at 298 K 1.2% (62), with nine in ten within about 6 and 4%, but one soft polar mode was 30% too low."}, "notes": ["The force constants are from frozen waves at 6 distinct wavevectors, on a superlattice that is at least 11 Å across.", "The LO–TO splitting is from Born charges and ε∞ found by perturbation theory with r²SCAN.", "The optical frequencies at Γ are without the shift of the longitudinal modes.", "The sums over the modes are given whether or not the crystal survives to each temperature, and leave out anharmonicity and thermal expansion.", "An instability between the calculated wavevectors could be missed, as could a weak one to a uniform strain.", "The Debye temperature is that of a Debye spectrum with the same mean frequency, and can lie far from the usual one, which rests on the sound waves.", "The dispersion's lines are in the reciprocal axes of the conventional cell, and run from Γ up to the wave that doubles the primitive cell. A point with * is interpolated, which is least sure for the lowest branches, and can make a real mode imaginary. At ζ = 0 the longitudinal modes have their shift for that direction.", "Wavevectors q are in the reciprocal axes of the conventional cell.", "The remaining notes are on the crystal's structure and ground state.", "The gap in r²SCAN is typically 20 to 30% too narrow, by our tests."], "values": {"has_imaginary_modes": false, "highest_frequency_cm-1": 586, "optical_frequencies_at_gamma_cm-1": [40, 64, 76, 87, 92, 98, 99, 105, 111, 116, 117, 126, 142, 142, 144, 158, 160, 171, 174, 203, 206, 207, 209, 226, 226, 243, 246, 317, 336, 342, 361, 363, 368, 369, 386, 388, 417, 422, 431, 462, 466, 488, 490, 491, 493, 507, 512, 544, 555, 564, 569], "highest_longitudinal_frequency_at_gamma_cm-1": 585, "frequencies_at_zone_boundary_cm-1": {"q = (1/2, 1/2, 0)": [36, 40, 45, 49, 81, 89, 90, 92, 95, 96, 107, 107, 116, 121, 127, 129, 138, 138, 151, 167, 169, 172, 195, 203, 215, 218, 225, 231, 240, 245, 317, 326, 346, 353, 365, 366, 378, 391, 400, 411, 428, 431, 467, 468, 484, 488, 497, 500, 514, 536, 548, 558, 569, 573], "q = (1, 0, 1/2)": [54, 54, 65, 65, 83, 83, 89, 89, 101, 101, 109, 109, 120, 120, 138, 138, 146, 146, 161, 161, 179, 179, 190, 190, 200, 200, 224, 224, 232, 232, 332, 332, 352, 352, 354, 354, 383, 383, 401, 401, 428, 428, 480, 480, 487, 487, 502, 502, 520, 520, 559, 559, 571, 571], "q = (1, 0, 0)": [54, 64, 67, 69, 76, 77, 93, 93, 94, 101, 104, 108, 112, 123, 123, 131, 135, 142, 150, 152, 158, 173, 201, 203, 212, 221, 232, 233, 236, 241, 316, 319, 343, 352, 355, 368, 381, 396, 411, 418, 419, 434, 467, 470, 476, 482, 494, 506, 532, 535, 550, 554, 562, 575], "q = (1/2, 1/2, 1/2)": [54, 57, 61, 67, 82, 83, 86, 96, 99, 104, 113, 114, 123, 126, 140, 143, 144, 148, 153, 154, 172, 173, 183, 194, 200, 206, 219, 225, 231, 236, 332, 339, 343, 346, 356, 368, 371, 381, 405, 412, 419, 433, 478, 478, 490, 491, 493, 502, 516, 516, 558, 566, 570, 576], "q = (0, 0, 1/2)": [61, 61, 66, 66, 82, 82, 92, 92, 104, 104, 116, 116, 125, 125, 138, 138, 148, 148, 158, 158, 163, 163, 192, 192, 198, 198, 223, 223, 235, 235, 335, 335, 353, 353, 354, 354, 381, 381, 403, 403, 428, 428, 487, 487, 489, 489, 495, 495, 509, 509, 565, 565, 575, 575]}, "dispersion_cm-1": {"(ζ, 0, 0)": {"ζ = 0": [0, 0, 0, 40, 64, 76, 87, 92, 98, 99, 105, 112, 116, 120, 126, 142, 142, 144, 160, 169, 171, 174, 203, 206, 207, 209, 225, 227, 243, 246, 317, 337, 342, 361, 368, 369, 375, 386, 388, 417, 422, 431, 466, 471, 488, 490, 493, 507, 512, 522, 544, 564, 569, 575], "ζ = 1/2*": [30, 58, 62, 67, 69, 69, 74, 90, 97, 104, 104, 105, 116, 120, 125, 136, 142, 143, 148, 156, 173, 176, 197, 204, 212, 217, 224, 232, 239, 246, 315, 330, 344, 355, 360, 370, 379, 393, 398, 411, 428, 431, 467, 470, 483, 491, 497, 497, 525, 525, 548, 561, 564, 575], "ζ = 1": [54, 64, 67, 69, 76, 77, 93, 93, 94, 101, 104, 108, 112, 123, 123, 131, 135, 142, 150, 152, 158, 173, 201, 203, 212, 221, 232, 233, 236, 241, 316, 319, 343, 352, 355, 368, 381, 396, 411, 418, 419, 434, 467, 470, 476, 482, 494, 506, 532, 535, 550, 554, 562, 575]}, "(0, ζ, 0)": {"ζ = 0": [0, 0, 0, 40, 64, 76, 87, 92, 98, 100, 105, 111, 117, 117, 126, 142, 142, 150, 158, 160, 171, 174, 206, 207, 209, 211, 225, 226, 243, 247, 317, 336, 343, 361, 363, 368, 371, 386, 388, 422, 425, 431, 462, 466, 488, 490, 491, 502, 507, 544, 555, 556, 564, 569], "ζ = 1/2*": [36, 48, 56, 61, 66, 74, 79, 91, 98, 99, 100, 110, 112, 119, 134, 135, 143, 149, 152, 155, 164, 176, 199, 203, 209, 218, 228, 231, 242, 243, 318, 324, 343, 356, 360, 368, 374, 391, 400, 422, 423, 432, 465, 468, 480, 486, 494, 505, 514, 545, 550, 557, 562, 574], "ζ = 1": [54, 64, 67, 69, 76, 77, 93, 93, 94, 101, 104, 108, 112, 123, 123, 131, 135, 142, 150, 152, 158, 173, 201, 203, 212, 221, 232, 233, 236, 241, 316, 319, 343, 352, 355, 368, 381, 396, 411, 418, 419, 434, 467, 470, 476, 482, 494, 506, 532, 535, 550, 554, 562, 575]}, "(0, 0, ζ)": {"ζ = 0": [0, 0, 0, 40, 64, 76, 87, 92, 98, 99, 105, 112, 116, 118, 126, 142, 142, 144, 160, 166, 171, 174, 203, 206, 207, 209, 225, 226, 243, 246, 317, 337, 342, 361, 368, 368, 369, 386, 388, 417, 422, 435, 466, 488, 490, 491, 493, 507, 507, 512, 544, 559, 564, 569], "ζ = 1/4*": [37, 50, 54, 64, 65, 83, 87, 91, 99, 100, 109, 113, 120, 121, 127, 138, 140, 146, 156, 163, 166, 181, 193, 193, 204, 210, 224, 230, 233, 241, 322, 342, 345, 356, 361, 361, 374, 384, 393, 411, 426, 432, 476, 487, 490, 492, 493, 502, 506, 513, 555, 561, 569, 573], "ζ = 1/2": [61, 61, 66, 66, 82, 82, 92, 92, 104, 104, 116, 116, 125, 125, 138, 138, 148, 148, 158, 158, 163, 163, 192, 192, 198, 198, 223, 223, 235, 235, 335, 335, 353, 353, 354, 354, 381, 381, 403, 403, 428, 428, 487, 487, 489, 489, 495, 495, 509, 509, 565, 565, 575, 575]}}, "density_of_states": {"bin_width_cm-1": 40, "percent_of_modes": [1, 9, 14, 12, 8, 10, 1, 1, 8, 7, 7, 3, 10, 4, 5]}, "mean_frequency_cm-1": 276, "mean_frequency_by_element_cm-1": {"Ge": 203, "Si": 384, "S": 252}, "debye_temperature_of_the_mean_frequency_K": 529, "widest_gap_cm-1": 67, "branch_groups": [{"branches": 30, "range_cm-1": [0, 247], "kinetic_energy_percent": {"S": 71, "Si": 15, "Ge": 14}}, {"branches": 12, "range_cm-1": [314, 438], "kinetic_energy_percent": {"S": 83, "Ge": 14}}, {"branches": 12, "range_cm-1": [462, 586], "kinetic_energy_percent": {"Si": 60, "S": 40}}], "zero_point_energy_meV_per_atom": 51.3, "vibrational_free_energy_meV_per_atom": {"50 K": 51, "100 K": 48, "200 K": 34, "298 K": 12, "600 K": -96, "1000 K": -296}, "vibrational_entropy_J_per_K_mol_atoms": {"50 K": 2.7, "100 K": 8.2, "200 K": 18.1, "298 K": 25.8, "600 K": 41.6, "1000 K": 54.0}, "isochoric_heat_capacity_J_per_K_mol_atoms": {"50 K": 5.2, "100 K": 10.9, "200 K": 17.7, "298 K": 20.9, "600 K": 23.8, "1000 K": 24.5}, "isochoric_specific_heat_at_298_K_J_per_g_K": 0.585, "mean_on_site_force_constant_N_per_m": {"Ge": 250, "Si": 295, "S": 164}, "rms_displacement_along_one_axis_at_298_K_Å": {"Ge": 0.102, "Si": 0.097, "S": 0.123}, "rms_displacement_along_one_axis_at_0_K_Å": {"Ge": 0.043, "Si": 0.049, "S": 0.058}, "rms_displacement_by_axis_at_298_K_Å": {"Ge": {"a": 0.095, "b": 0.1, "c": 0.113}, "Si": {"a": 0.099, "b": 0.095, "c": 0.097}, "S": {"a": 0.119, "b": 0.124, "c": 0.116}}}, "structure": {"cell": {"a": 12.438, "b": 12.749, "c": 5.824, "beta": 116.71}, "sites": [["Ge", "4e", 0, 0.2118, 0.25], ["Si", "8f", 0.2203, 0.4191, 0.3531], ["S", "8f", 0.0993, 0.1031, 0.5835], ["S", "8f", 0.1194, 0.2913, 0.1137], ["S", "8f", 0.1698, 0.4324, 0.6561]], "relaxed_in": "r²SCAN", "starting_structure": "a calculated one from the Alexandria database"}, "ground_state": {"method": "r²SCAN", "program": "dft", "energy_above_hull_meV_per_atom": 64, "magnetic_order": "none"}, "notes_on_the_results": {"notes": ["The zone's boundary is listed only where a wave doubles the cell. The softest mode there has 71% of its kinetic energy on S, 18% on Ge and 11% on Si. S moves furthest."]}, "run_times": {"this_property": ["r²SCAN single point, 125 runs: from 7 s (18 atoms, 64 k-points) to 45 s (36 atoms, 32 k-points) on 16 vCPUs (AMD EPYC), summing to 44 min.", "r²SCAN DFPT permittivity and Born charges with their ground state (18 atoms, 45 k-points, further k-points of its own for the field's response): 33 s on 16 vCPUs (AMD EPYC).", "phonopy, phonon spectrum and thermal properties from given force constants (18 atoms): 5 s on 4 vCPUs (AMD EPYC).", "phonopy, phonon density of states from given force constants (18 atoms): 3 s on 4 vCPUs (AMD EPYC).", "phonopy, phonon dispersion from given force constants (18 atoms): 2 s on 4 vCPUs (AMD EPYC).", "Together these used 12 vCPU-hours."]}}